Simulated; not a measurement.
{"formula": "C14H20CoCuN4O12", "space_group": "P-1", "property": "magnetic ground state among collinear orders", "method": {"name": "r²SCAN+rVV10", "program": "dft", "known_error": "On insulators without a U in our tests, it told rightly whether a magnet has a net moment or is an antiferromagnet in 124 of 135, missed measured ordered moments by 0.4 μB on average, and gave an order to 9 of 22 that really have none. Its competing phases and elements may have used one too. Put on one zero, their energies agreed within 0.13 meV per atom in nine of ten, but about one magnetic run in fifty ended in another state."}, "notes": ["The moments are spins alone, and a site's is that within a sphere whose radius is about 0.4 of its atom's shortest bond.", "A label such as N1 counts that element's sites, in the structure's order.", "r²SCAN binds monovalent Cu in oxides too weakly against divalent Cu and the metal, by about 0.1 eV for each Cu atom in our test against measurement. So it makes Cu₂O unstable against CuO and Cu, though the real one is stable.", "Without a U, the gap in r²SCAN+rVV10 of a compound with moments on an open d shell can be several times too narrow."], "caution": "Some of these results are doubtful; see the notes after them.", "structure": {"cell": {"a": 7.031, "b": 8.321, "c": 9.216, "alpha": 103.3, "beta": 105.87, "gamma": 108.16}, "sites": [["N", "2i", -0.0047, 0.7502, 0.9536], ["N", "2i", 0.3152, 0.1204, 0.0411], ["H", "2i", -0.0042, 0.707, 0.8408], ["H", "2i", 0.1288, 0.7518, 0.0337], ["H", "2i", 0.1791, 0.3498, 0.9132], ["H", "2i", 0.2464, 0.5119, 0.1027], ["H", "2i", 0.2711, 0.3684, 0.4364], ["H", "2i", 0.3257, 0.553, 0.4067], ["H", "2i", 0.3341, 0.0911, 0.9338], ["H", "2i", 0.4072, 0.0739, 0.1125], ["H", "2i", 0.4241, 0.3479, 0.243], ["H", "2i", 0.4653, 0.6086, 0.9005], ["Cu", "1a", 0, 0, 0], ["Co", "1g", 0, 0.5, 0.5], ["C", "2i", 0.1052, 0.8218, 0.438], ["C", "2i", 0.1513, 0.9859, 0.3965], ["C", "2i", 0.2055, 0.3698, 0.0396], ["C", "2i", 0.2562, 0.8647, 0.5983], ["C", "2i", 0.3433, 0.1262, 0.5328], ["C", "2i", 0.387, 0.3173, 0.1144], ["C", "2i", 0.4072, 0.053, 0.66], ["O", "2i", 0.0396, 0.3331, 0.6402], ["O", "2i", 0.0503, 0.0097, 0.2762], ["O", "2i", 0.2046, 0.4472, 0.3979], ["O", "2i", 0.2466, 0.7503, 0.6671], ["O", "2i", 0.43, 0.2841, 0.538], ["O", "2i", 0.4456, 0.8654, 0.2054]], "relaxed_in": "r²SCAN+rVV10", "starting_structure": "a measured one from the Crystallography Open Database"}, "values": {"magnetic_order": "ferrimagnetic", "kind_of_order_is_decided_in_this_method": false, "net_moment_μB_per_formula_unit": 2.0, "magnetisation_T": 0.05, "site_moments_μB": {"N1": -0.03, "N2": -0.03, "Cu": -0.64, "Co": 2.58, "O1": 0.03, "O4": 0.03}, "list_of_orders": [{"order": "spins opposed in none of the Co–Cu pairs at 5.45 Å, all at 6.57 Å, none at 6.88 Å and all of the Cu–Cu pairs at 7.03 Å", "energy_meV_per_magnetic_atom": -0.3}, {"order": "spins opposed in all of the Co–Cu pairs at 5.45 Å, all at 6.57 Å, none at 6.88 Å and none of the Cu–Cu pairs at 7.03 Å", "energy_meV_per_magnetic_atom": -0.3}, {"order": "spins opposed in none of the Co–Cu pairs at 5.45 Å, all at 6.57 Å, all at 6.88 Å and all of the Cu–Cu pairs at 7.03 Å", "energy_meV_per_magnetic_atom": -0.2}, {"order": "the ground state's order (spins opposed in all of the Co–Cu pairs at 5.45 Å, all at 6.57 Å, all at 6.88 Å and none of the Cu–Cu pairs at 7.03 Å)", "energy_meV_per_magnetic_atom": -0.1}, {"order": "parallel spins", "energy_meV_per_magnetic_atom": 0}]}, "ground_state": {"method": "r²SCAN+rVV10", "program": "dft", "energy_above_hull_meV_per_atom": 202}, "notes_on_the_results": {"notes": ["By their coarse meshes of k-points, the list's energies can be several meV off.", "The lowest orders that were compared lie within 1 meV per magnetic atom of each other, so in this method the crystal would order only below about 10 K, if at all, unless other pairs of spins couple more strongly.", "The magnetic order is undecided, since the lowest states are too close to rank with confidence. One of them has opposed spins and no net moment, and the values are for another. Spins are opposed in all of the Co–Cu pairs at 5.45 Å and in all at 6.57 Å.", "No state is clearly lower than this one, of those found from 13 collinear starts. The list's distances and energies, per Cu or Co atom, are from rougher runs with fewer k-points, on the structure relaxed from parallel spins. With the full k-points, and relaxed only where that promised a gain, this state lies 0.1 meV per Cu or Co atom below parallel spins. Relaxing this order promised next to no gain, so its structure is the one to which the parallel start relaxed. In the rougher runs, an opposed order at −0.1 meV per Cu or Co atom has a gap in r²SCAN+rVV10 that is 0.06 eV wider than parallel spins'. The list leaves out further states, from −0.2 up."]}}